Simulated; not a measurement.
{"formula": "C4H12O10Sr", "space_group": "P-1", "property": "Bader charges", "method": {"name": "r²SCAN+rVV10, with Bader's analysis of the density", "program": "our DFT code", "known_error": "In our tests on over 100 crystals, our DFT code's and VASP's mean charges of an element differed by 0.01 e in the median, and by about 0.3 e at most, in perchlorates, where our DFT code's match a calculation with all the electrons."}, "notes": ["Sites are numbered by element in the order of the structure's list, and are given only where an element's atoms differ by 0.05 e or more.", "A Bader charge is not an oxidation state: in a salt it's usually smaller, and in an alloy it also counts how the atoms share the space.", "Our own script averages the atoms' charges, and gives any maximum of the density on a bond between two like atoms of a non-metal or metalloid to those atoms.", "The remaining notes are on the crystal's structure and ground state.", "The gap in r²SCAN+rVV10 is typically 20 to 30% too narrow, by our tests."], "structure": {"cell": {"a": 6.244, "b": 8.421, "c": 10.256, "alpha": 95.89, "beta": 105.22, "gamma": 107.09}, "sites": [["Sr", "2i", 0.1523, 0.2936, 0.2244], ["H", "2i", 0.0357, 0.2588, 0.7923], ["H", "2i", 0.1933, 0.5127, 0.9315], ["H", "2i", 0.244, 0.7783, 0.0521], ["H", "2i", 0.2034, 0.9467, 0.0513], ["H", "2i", 0.2163, 0.8681, 0.6334], ["H", "2i", 0.2883, 1.0181, 0.7618], ["H", "2i", 0.267, 0.2696, 0.6247], ["H", "2i", 0.2484, 0.0124, 0.4134], ["H", "2i", 0.3195, 0.5301, 0.5706], ["H", "2i", 0.4138, 0.1885, 0.0248], ["H", "2i", 0.4838, 0.1602, 0.4486], ["H", "2i", 0.5313, 0.1521, 0.1684], ["C", "2i", 0.0826, 0.3702, 0.7455], ["C", "2i", 0.1167, 0.6545, 0.3856], ["C", "2i", 0.3099, 0.3789, 0.7069], ["C", "2i", 0.4864, 0.3605, 0.8336], ["O", "2i", 0.1167, 0.8237, 0.0215], ["O", "2i", 0.1154, 0.5192, 0.8359], ["O", "2i", 0.1804, 0.5296, 0.411], ["O", "2i", 0.2041, 0.8002, 0.4619], ["O", "2i", 0.2202, 0.8944, 0.7294], ["O", "2i", 0.3141, 0.1297, 0.4045], ["O", "2i", 0.3394, 0.5131, 0.099], ["O", "2i", 0.3798, 0.1484, 0.1062], ["O", "2i", 0.4057, 0.5326, 0.6674], ["O", "2i", 0.4419, 0.2155, 0.8652]], "relaxed_in": "r²SCAN+rVV10", "starting_structure": "a measured one from the Crystallography Open Database"}, "values": {"mean_charges_e": {"Sr": 1.71, "H": 0.54, "C": 1.13, "O": -1.27}, "charges_of_unlike_sites_e": {"H1": 0.09, "H2": 0.64, "H3": 0.61, "H4": 0.63, "H5": 0.64, "H6": 0.64, "H7": 0.07, "H8": 0.63, "H9": 0.64, "H10": 0.64, "H11": 0.62, "H12": 0.64, "C1": 0.52, "C2": 1.72, "C3": 0.54, "C4": 1.72, "O1": -1.27, "O2": -1.21, "O3": -1.29, "O4": -1.3, "O5": -1.28, "O6": -1.27, "O7": -1.28, "O8": -1.27, "O9": -1.22, "O10": -1.3}, "mean_basin_volumes_Å3": {"Sr": 16.5, "H": 2.5, "C": 5.6, "O": 17.1}}, "ground_state": {"method": "r²SCAN+rVV10", "program": "our DFT code", "energy_above_hull_meV_per_atom": 74, "magnetic_order": "none"}, "run_times": {"this_property": ["Our DFT code, r²SCAN+rVV10 single point with Bader charges (54 atoms, 90 k-points): 35 s on 16 vCPUs (AMD EPYC)."]}}